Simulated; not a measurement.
{"formula": "NaLaOsO6", "space_group": "P312", "property": "band gap", "method": {"name": "HSE06, without phonons or spin–orbit coupling, but for the values that name the coupling", "program": "dft", "known_error": "In our tests on 13 compounds of Ru, Rh or Os without moments, to which it gave under 2.3 eV, HSE06's gap was always wider than the measured one, by 0.35 eV on average."}, "notes": ["The change that spin–orbit coupling makes to the gap is from HSE06 made self-consistent with it."], "values": {"band_gap_eV": 2.18, "gap_type": "indirect, but nearly direct", "valence_top_at": "M", "conduction_bottom_at": "Γ", "least_direct_gap_eV": 2.21, "least_direct_gap_at": "Γ", "band_gap_with_spin_orbit_eV": 2.12, "gap_type_with_spin_orbit": "indirect", "least_direct_gap_with_spin_orbit_eV": 2.15}, "structure": {"cell": {"a": 5.463, "c": 4.965}, "sites": [["Na", "1a", 0, 0, 0], ["La", "1d", "1/3", "2/3", 0.5], ["Os", "1e", "2/3", "1/3", 0], ["O", "6l", 0.3942, 0.0537, 0.7858]], "relaxed_in": "r²SCAN", "starting_structure": "a calculated one from the Alexandria database"}, "ground_state": {"method": "r²SCAN", "program": "dft", "energy_above_hull_meV_per_atom": 62, "band_gap_eV": 1.33, "band_gap_with_spin_orbit_eV": 1.27, "magnetic_order": "none"}, "run_times": {"this_property": ["HSE06 single point with band energies, 2 runs (9 atoms): 11 s (36 k-points, bands at 2 k-points) and 36 s (150 k-points, bands at 4 k-points) on 16 vCPUs (Intel Xeon).", "HSE06+SOC single point with band energies (9 atoms, 36 k-points, bands at 2 k-points): 2.1 min on 16 vCPUs (Intel Xeon).", "Together these used 46 vCPU-minutes."]}}